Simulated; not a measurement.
{"formula": "LaBi2O4Cl", "space_group": "P4/mmm", "property": "Bader charges", "method": {"name": "r²SCAN, with Bader's analysis of the density", "program": "our DFT code", "known_error": "In our tests on over 100 crystals, our DFT code's and VASP's mean charges of an element differed by 0.01 e in the median, and by about 0.3 e at most, in perchlorates, where our DFT code's match a calculation with all the electrons."}, "notes": ["A Bader charge is not an oxidation state: in a salt it's usually smaller, and in an alloy it also counts how the atoms share the space.", "Our own script averages the atoms' charges, and gives any maximum of the density on a bond between two like atoms of a non-metal or metalloid to those atoms.", "The values leave out spin–orbit coupling.", "The remaining notes are on the crystal's structure and ground state.", "The gap in r²SCAN is typically 20 to 30% too narrow, by our tests.", "With spin–orbit coupling a gap in r²SCAN is usually too narrow, so it needn't be nearer the real one than the gap without."], "structure": {"cell": {"a": 3.953, "c": 9.157}, "sites": [["La", "1a", 0, 0, 0], ["Bi", "2h", 0.5, 0.5, 0.2828], ["O", "4i", 0, 0.5, 0.1662], ["Cl", "1b", 0, 0, 0.5]], "relaxed_in": "r²SCAN", "starting_structure": "a calculated one from the Materials Project"}, "values": {"mean_charges_e": {"La": 2.18, "Bi": 1.89, "O": -1.3, "Cl": -0.78}, "mean_basin_volumes_Å3": {"La": 17.5, "Bi": 20.5, "O": 13.8, "Cl": 29.6}}, "ground_state": {"method": "r²SCAN", "program": "our DFT code", "energy_above_hull_meV_per_atom": 0, "magnetic_order": "none"}, "run_times": {"this_property": ["Our DFT code, r²SCAN single point with Bader charges (8 atoms, 256 k-points): 10 s on 4 vCPUs (AMD EPYC)."]}}